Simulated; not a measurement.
{"formula": "Cs2LiHfSb2", "space_group": "Ibam", "property": "relaxed structure and formation energy", "method": {"name": "r²SCAN+rVV10", "program": "dft"}, "notes": ["A learned potential took the relaxation's first steps, and DFT finished it. No distortion of lower symmetry was looked for, except any that an order of spins or orbitals brings, so the crystal may be unstable against one.", "The values with spin–orbit coupling rest on a further run, with no atom moved and the spins started along c. All the others leave it out.", "The hull is built from a list of measured and predicted phases of these elements, in the same method. Most of those were relaxed by a learned potential and then loosely by DFT, which in a few left the potential's cell as it was.", "In our tests the cohesive energies of 22 transition metals missed by 0.4 eV per atom on average, and a compound carries its elements' errors in proportion.", "The formation energy is relative to bcc Cs, bcc Li, hcp Hf and rhombohedral Sb.", "Our list of phases has no other structure of this formula, so none was compared.", "Its gap is called direct or indirect in the zone of the magnetic cell, which is twice as large as the crystal's primitive cell and folds its bands.", "r²SCAN+rVV10 can choose the wrong magnetic order, or give one to a crystal that really has none."], "caution": "Some of these results are doubtful; see the notes after them.", "values": {"formation_energy_eV_per_atom": -0.643, "energy_above_hull_meV_per_atom": 1, "cohesive_energy_eV_per_atom": 3.22, "band_gap_eV": 0.27, "gap_is_direct": false, "least_direct_gap_eV": 0.3, "density_g_per_cm3": 5.37, "volume_Å3_per_atom": 35.78, "magnetic_order": "antiferromagnetic", "kind_of_order_is_decided_in_this_method": true, "net_moment_μB_per_formula_unit": 0.0, "formation_energy_with_spin_orbit_eV_per_atom": -0.646, "band_gap_with_spin_orbit_eV": 0.26, "dimensions_of_bonding": 3, "is_polar": false, "nearest_neighbours_Å": {"Hf–Sb": 2.86, "Li–Sb": 2.98, "Cs–Sb": 3.81}, "neighbours": {"Cs": "5 Sb at 3.81 to 4.07 Å, 2 Li at 3.94 Å, 2 Hf at 4.11 Å and 6 Cs (2 at 4.25, 2 at 4.30 and 2 at 4.68 Å) [1 more Sb at 4.73 Å]", "Li": "4 Sb at 2.98 Å, 2 Li at 3.45 Å, 2 Hf at 3.54 Å and 4 Cs at 3.94 Å", "Hf": "4 Sb at 2.86 Å, 2 Hf at 3.45 Å, 2 Li at 3.54 Å and 4 Cs at 4.11 Å", "Sb": "2 Hf at 2.86 Å, 2 Li at 2.98 Å and 5 Cs at 3.81 to 4.07 Å [1 more Cs at 4.73 Å]"}, "lowest_mixture_of_other_formulas": [{"formula": "Cs2Sb", "space_group": "Pnma", "share_of_atoms": 0.375, "formation_energy_eV_per_atom": -0.616, "structure_is_from": "the Materials Project"}, {"formula": "CsLi2Sb", "space_group": "Pmmn", "share_of_atoms": 0.333, "formation_energy_eV_per_atom": -0.703, "structure_is_from": "OQMD"}, {"formula": "Hf5Sb3", "space_group": "I4/mcm", "share_of_atoms": 0.167, "formation_energy_eV_per_atom": -0.586, "structure_is_by_analogy": true}, {"formula": "HfSb", "space_group": "Cmcm", "share_of_atoms": 0.125, "formation_energy_eV_per_atom": -0.651, "structure_is_from": "the Materials Project"}], "energy_above_that_mixture_meV_per_atom": 1}, "structure": {"cell": {"a": 7.074, "b": 17.588, "c": 6.902}, "sites": [["Cs", "8j", 0.2237, 0.1804, 0], ["Li", "4a", 0, 0, 0.25], ["Hf", "4b", 0.5, 0, 0.25], ["Sb", "8j", 0.2362, 0.4119, 0]], "relaxed_in": "r²SCAN+rVV10", "before_relaxation": {"source": "a guess, made by putting other elements into another crystal's structure, and relaxing or resizing it with learned potentials", "space_group": "Ibam", "cell": {"a": 7.114, "b": 17.722, "c": 6.913}, "sites": [["Cs", "8j", 0.2231, 0.1774, 0], ["Li", "4a", 0, 0, 0.25], ["Hf", "4b", 0.5, 0, 0.25], ["Sb", "8j", 0.2319, 0.4125, 0]]}}, "notes_on_the_results": {"notes": ["The relaxed crystal is itself among the listed phases, one built by analogy with a form of Cs₂LiAlSb₂.", "Spin–orbit coupling changes the gap by at most a third, and on average narrows the direct gaps by under a third of the least one, so the bands are taken not to be inverted by it. Its band edges weren't searched for again with spin–orbit coupling, so its gap with that may be too wide.", "Calculated moments can open a gap as narrow as this crystal's in one that is really a metal, as r²SCAN's do in TaSe₂, though a real gap may also be wider."], "on_the_method": {"known_error": "On compounds with a large volume per atom in our tests, it missed measured formation enthalpies by 0.06 eV per atom and volumes by 1.7% on average. Its competing phases and elements may have used any of our builds. Put on one zero, their energies agreed within 0.13 meV per atom in nine of ten, but about one magnetic run in fifty ended in another state."}}, "run_times": {"relaxation_and_ground_state": ["The learned potential PET-MAD, first guess at the structure, which DFT may not use (12 atoms): 16 s on 4 vCPUs (AMD EPYC).", "r²SCAN+rVV10 single point, 5 runs (12 atoms): from 16 s (32 k-points, light settings) to 28 s (48 k-points, spin-polarised, light settings) on 4 vCPUs (Intel Xeon), summing to 2.0 min.", "r²SCAN+rVV10 single point, 8 runs (spin-polarised): from 12 s (24 atoms, 16 k-points, light settings) to 35 s (48 atoms, 8 k-points, light settings) on 16 vCPUs (Intel Xeon), summing to 2.5 min.", "r²SCAN+rVV10 relaxation, 4 runs (spin-polarised): from 25 s (12 atoms, 120 k-points, 2 steps) to 57 s (12 atoms, 48 k-points, 6 steps) on 16 vCPUs (Intel Xeon), summing to 2.5 min.", "r²SCAN+rVV10 single point (12 atoms, 32 k-points, spin-polarised, light settings): 3.7 min on 4 vCPUs (Intel Xeon).", "r²SCAN+rVV10 single point with band energies, 3 runs (24 atoms, spin-polarised): from 49 s (25 k-points, bands at 12 k-points) to 1.7 min (64 k-points, bands at 64 k-points) on 16 vCPUs (Intel Xeon), summing to 4.2 min.", "r²SCAN+rVV10+SOC single point with band energies (24 atoms, 25 k-points, bands at 12 k-points): 1.8 min on 16 vCPUs (Intel Xeon).", "Together these used 3.4 vCPU-hours."]}}